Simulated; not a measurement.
{"formula": "Y5Ge3", "space_group": "P6_3/mcm", "property": "electron–phonon coupling and superconductivity", "method": {"name": "Harmonic phonons and their coupling to the electrons by linear response in r²SCAN, without spin–orbit coupling, and then the isotropic Eliashberg equations, with an assumed μ* of 0.13, the conventional value (arXiv:cond-mat/9604124), which we take at the phonons' root mean square energy", "program": "dft", "known_error": "In our tests on 39 superconductors it gave 0.3 to 5.5 times the measured transition temperature, and typically 1.3 times, on 20 its λ was typically 1.5 times the value inferred from experiment, and a few metals that hardly superconduct, or don't, got transitions of up to 12 K."}, "notes": ["The mesh of phonons stands for a supercell 13 Å wide. The electrons' smearing of 0.4 eV, with which the phonons were calculated, can hide a weak charge-density wave. For the sums over the Fermi surface, the phonons and their coupling were interpolated onto a much denser mesh.", "A transition temperature of zero means that none was found down to 0.1 K."], "structure": {"cell": {"a": 8.497, "c": 6.441}, "sites": [["Y", "4d", "1/3", "2/3", 0], ["Y", "6g", 0.2429, 0, 0.25], ["Ge", "6g", 0.607, 0, 0.25]], "relaxed_in": "r²SCAN", "starting_structure": "a calculated one from the Materials Project"}, "values": {"electron_phonon_coupling_lambda": 0.28, "lambda_by_the_element_that_moves": {"Y": 0.18, "Ge": 0.09}, "three_lowest_branches_share_of_lambda_percent": 19, "most_strongly_coupled_share_of_the_zone_that_gives_half_of_lambda_percent": 42, "superconducting_temperature_K": 0.0, "superconducting_temperature_at_other_mu_star_K": {"0.10": 0, "0.16": 0}, "superconducting_temperature_anisotropic_K": 0.0, "sommerfeld_coefficient_with_phonon_enhancement_mJ_per_K2_per_mol_of_formula_units": 12, "states_of_both_spins_at_fermi_level_per_eV_per_atom": 0.51, "plasma_energy_eV": 1.7, "root_mean_square_fermi_speed_1e6_m_per_s": 0.23, "coupling_weighted_logarithmic_mean_phonon_energy_meV": 13, "coupling_weighted_root_mean_square_phonon_energy_meV": 16, "lambda_times_mean_square_phonon_energy_meV2": 72, "phonon_energy_below_which_half_of_lambda_lies_meV": 14, "highest_phonon_energy_meV": 26}, "ground_state": {"method": "r²SCAN", "program": "dft", "energy_above_hull_meV_per_atom": 0, "magnetic_order": "none"}, "notes_on_the_results": {"notes": ["With an eighth of the points on the mesh for the Fermi surface, λ comes out 6% lower. That is usually mostly the coarser mesh's own error, and no error bar. The full mesh's density of states is within 3% of the converged one. The phonons' own mesh wasn't refined."]}, "run_times": {"this_property": ["r²SCAN single point, 2 runs (16 atoms): 9 s (36 k-points) and 28 s (288 k-points) on 4 vCPUs (AMD EPYC).", "r²SCAN relaxation (16 atoms, 150 k-points, 2 steps): 9 s on 16 vCPUs (AMD EPYC).", "r²SCAN DFPT electron–phonon coupling with its ground state, Boltzmann resistivity and Eliashberg equations (16 atoms, 6×6×6 k-mesh, 2×2×2 q-mesh, 14×14×14 fine k- and q-mesh): 1.9 h on 60 vCPUs (AMD EPYC).", "Together these used 116 vCPU-hours."]}}